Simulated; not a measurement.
{"formula": "BaSr5Te6", "space_group": "C2/m", "property": "electric field gradients and quadrupole couplings", "method": {"name": "r²SCAN+rVV10", "program": "dft", "known_error": "In our tests on 74 crystals, 83 quadrupole couplings of various elements lay typically 10% from the measured ones, and within 25% four times in five, though small ones can be far off."}, "notes": ["The gradients are for atoms at rest. Vzz is the tensor's principal value of largest size. A coupling is the size of eQVzz/h, for the isotope's tabulated quadrupole moment Q (Stone, IAEA, INDC(NDS)-0833, 2021). A site's number counts its element's sites in the structure's order.", "Spin–orbit coupling is left out, which can move the gradients at and beside Te. In our tests it moved some heavy elements' by next to nothing, and Bi's in Bi₂Se₃ by over half.", "The remaining notes are on the crystal's structure and ground state.", "The gap in r²SCAN+rVV10 is typically 20 to 30% too narrow, by our tests.", "With spin–orbit coupling a gap in r²SCAN+rVV10 is usually too narrow, so it needn't be nearer the real one than the gap without."], "values": {"sites": {"Ba": {"Vzz_1e21_V_per_m2": 0.22, "asymmetry": 0.61, "Vzz_axis": "along c", "isotope": "137Ba", "quadrupole_coupling_size_MHz": 1.28, "highest_NQR_line_MHz": 0.68}, "Sr1": {"Vzz_1e21_V_per_m2": -1.53, "asymmetry": 0.38, "isotope": "87Sr", "quadrupole_coupling_size_MHz": 11.3, "highest_NQR_line_MHz": 1.86}, "Sr2": {"Vzz_1e21_V_per_m2": -0.26, "asymmetry": 0.2, "isotope": "87Sr", "quadrupole_coupling_size_MHz": 1.92, "highest_NQR_line_MHz": 0.319}, "Sr3": {"Vzz_1e21_V_per_m2": 0.82, "asymmetry": 0.12, "isotope": "87Sr", "quadrupole_coupling_size_MHz": 6.05, "highest_NQR_line_MHz": 1.01}, "Te1": {"Vzz_1e21_V_per_m2": -3.11, "asymmetry": 0.41}, "Te2": {"Vzz_1e21_V_per_m2": -3.06, "asymmetry": 0.22}}}, "structure": {"cell": {"a": 8.24, "b": 14.271, "c": 8.238, "beta": 109.49}, "sites": [["Ba", "2a", 0, 0, 0], ["Sr", "2d", 0, 0.5, 0.5], ["Sr", "4g", 0, 0.3328, 0], ["Sr", "4h", 0, 0.1651, 0.5], ["Te", "4i", 0.2562, 0, 0.746], ["Te", "8j", 0.2446, 0.3296, 0.7455]], "relaxed_in": "r²SCAN+rVV10", "starting_structure": "a calculated one from the Alexandria database"}, "ground_state": {"method": "r²SCAN+rVV10", "program": "dft", "energy_above_hull_meV_per_atom": 7, "magnetic_order": "none"}, "run_times": {"this_property": ["r²SCAN+rVV10 single point with electric field gradients (12 atoms, 100 k-points): 13 s on 16 vCPUs (AMD EPYC)."]}}